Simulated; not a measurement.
{"formula": "K2ReI2Br4", "space_group": "C2/m", "property": "orbital make-up of the electronic states", "method": {"name": "r²SCAN+rVV10, with Löwdin's projections of the states", "program": "our DFT code", "known_error": "In our tests on 61 crystals, our DFT code and VASP agreed within 0.05 eV on a centre and 1 point on a share nine times in ten, but another choice of orbitals often changes a share by 10 to 60% of itself, and typically moves a centre by 0.1 eV, or by 0.3 for an early metal's d and 0.7 for a metal's p."}, "notes": ["Our DFT code projects the states on free atoms' orbitals, made orthogonal by Löwdin's method, and our own script averages over energy, so counts and shares are approximate.", "A shell's centre is the mean energy of the middle 80% of its filled states, over all its element's atoms, and its marks are the means around their 10% and 90% points. Its count includes its share of the bonds, so a formally empty shell has one too.", "Energies are from the valence-band top, and states are counted down to −12 eV, or −17 for K 3p, I 5p and Br 4p. A shell may have gaps between its marks, so its centre is a mean and needn't be a level. Weight in a distant band can pull a mark far out, and the centre too.", "The shares of the highest filled and the lowest empty state are means over any states that are degenerate with them. Those within 0.3 eV can differ, since a flatter band nearby can outweigh that state.", "The rest of the states lies in shells that aren't named, such as most elements' outer s, or in no orbital, as between the atoms. Most metals' empty p shells aren't projected on, so their neighbours' counts and shares take in part of that weight.", "These states are calculated without spin–orbit coupling, which would split Br 4p, I 5p and Re 5d.", "The remaining notes are on the crystal's structure and ground state.", "Without a U, the gap in r²SCAN+rVV10 of a compound with moments on an open d shell can be several times too narrow.", "With spin–orbit coupling a gap in r²SCAN+rVV10 is usually too narrow, so it needn't be nearer the real one than the gap without.", "The magnetic orders were compared without spin–orbit coupling, which is strong on Re, and can change which is lowest.", "r²SCAN+rVV10 can choose the wrong magnetic order, or give one to a crystal that really has none."], "values": {"filled_shells": {"K 3p": {"electrons_per_atom": 6.0, "centre_eV": -12.89, "lower_mark_eV": -12.9, "upper_mark_eV": -12.9}, "Re 5d": {"electrons_per_atom": 5.3, "centre_eV": -2.67, "lower_mark_eV": -4.1, "upper_mark_eV": -0.2}, "I 5p": {"electrons_per_atom": 5.4, "centre_eV": -1.53, "lower_mark_eV": -3.5, "upper_mark_eV": -0.4}, "Br 4p": {"electrons_per_atom": 5.4, "centre_eV": -2.25, "lower_mark_eV": -4.1, "upper_mark_eV": -0.7}}, "shares_within_0.3_eV_of_the_valence_band_top_percent": {"Re 5d": 42, "I 5p": 29, "Br 4p": 27, "the rest": 2}, "shares_within_0.3_eV_of_the_conduction_band_bottom_percent": {"Re 5d": 77, "Br 4p": 13, "I 5p": 7, "the rest": 4}, "shares_of_the_highest_filled_state_percent": {"Re 5d": 49, "Br 4p": 48, "I 5p": 2, "the rest": 1}, "shares_of_the_lowest_empty_state_percent": {"Re 5d": 79, "Br 4p": 13, "I 5p": 2, "the rest": 6}}, "structure": {"cell": {"a": 13.063, "b": 7.392, "c": 7.538, "beta": 124.43}, "sites": [["K", "4i", 0.2499, 0, 0.7846], ["Re", "2a", 0, 0, 0], ["I", "4i", 0.2488, 0, 0.3155], ["Br", "8j", 0.0326, 0.2401, 0.7991]], "relaxed_in": "r²SCAN+rVV10", "starting_structure": "a calculated one, made by putting other elements into a structure from the Materials Project or the Crystallography Open Database and relaxing it with the learned potential PET-OMat"}, "ground_state": {"method": "r²SCAN+rVV10", "program": "our DFT code", "energy_above_hull_meV_per_atom": 8, "magnetic_order": "antiferromagnetic"}, "notes_on_the_results": {"notes": ["The highest energy at which K 3p holds most of the states is −12.81 eV, and the next band begins 0.85 eV above that."]}, "run_times": {"this_property": ["Our DFT code, r²SCAN+rVV10 single point with density of states (18 atoms, 48 k-points, 384-point k-mesh for the density of states, spin-polarised): 71 s on 16 vCPUs (AMD EPYC)."]}}